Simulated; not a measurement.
{"material": "amorphous SiO₂/largely crystalline HfO₂ with an oxide layer of 75% Pr and 25% Zr", "family": "dipole layers between amorphous silica and largely crystalline hafnia", "design": {"dopant": "Zr", "codopant": "Pr", "share": 75}, "added_cations_1e14_per_cm2": {"Pr": 5.44, "Zr": 1.81}, "method": "Learned potentials made this structure. NEP89 quenched the two films, and PET-MAD relaxed them, and then, with every mass set to 25 u, melted the middle of the stack at 5000 K, held it at 3200 K for 4.5 ps, cooled it to 1400 K in 9 ps and then to 100 K, and relaxed it. r²SCAN in our DFT code at 500 eV (PAW, Γ point, dipole correction) then relaxed it for up to 12 steps, towards 0.12 eV/Å. Atoms tagged 0 stayed where the potentials put them, and those tagged 2 moved as one body. The undoped stacks' and crystalline oxides' values were calculated beforehand in our DFT code, with the same PAW files. A threshold shift is the vacuum step of a blank, which is the same stack with a layer of HfO₂, less this stack's. The learned potential is poor for open 4f shells, so it melted La in place of Pr, and only the DFT relaxation tells the two apart. There Pr is trivalent, with its 4f electrons held in the core, so their levels are left out of the gap.", "check_against_measurements": "This method missed its check: for six elements, differences between mean shifts were 0.32 V off, where 0.25 was allowed and predicting no change gives 0.44. That supports a large change's direction, and not its size. The other quantities are unchecked. No measured shift was compared for Pr. No measured shift was compared for Zr.", "limits": "There is no silicon channel, gate metal or fixed charge, and the layer was put at the interface by hand. The potentials have no explicit long-range electrostatics. PET-MAD's energies favour large dipoles more than r²SCAN's do, so it probably exaggerates differences between layers. The slab's free faces can set its gap. The melt's height is fixed by an assumed volume for each oxide, which the added thickness mostly repeats.", "note": "This is one small glass. Its step scatters from glass to glass by 0.6 to 1.2 V, depending on the layer, so only the mean of many is a prediction. A state's shares are as our DFT code divides it among the atoms, and another division would give other shares.", "caution": "Some of these results are doubtful; see the notes after them.", "zero_of_the_shifts": "The blank only adds HfO₂ to HfO₂, which should shift nothing, yet its vacuum step lies 0.26 ± 0.05 V from that of the stack with no layer, for an unknown cause. So the zero of these shifts is unsure by about that much, and those from the blank were mostly more negative than the measured ones.", "threshold_shift_of_all_cells_V": {"mean": -0.411, "standard_error": 0.062, "cells": 128, "mean_from_the_stack_with_no_layer": -0.146}, "r2SCAN": {"vacuum_step_hafnia_less_silica_eV": -1.282, "slab_gap_eV": 4.193, "highest_filled_state_shares": {"Si": 0.0, "O": 0.96, "Hf": 0.04, "Zr": 0.0, "Pr": 0.0}, "lowest_empty_state_shares": {"Si": 0.02, "O": 0.43, "Hf": 0.06, "Zr": 0.04, "Pr": 0.45}, "threshold_shift_V": -1.023, "largest_force_left_eV_per_angstrom": 0.127, "dopants": {"Pr": {"effective_coordination_number": 5.43, "oxygen_bond_angstrom": 2.435, "share_of_its_oxygens_on_Si": 0.62, "share_of_its_oxygens_on_Hf": 0.52}, "Zr": {"effective_coordination_number": 5.38, "oxygen_bond_angstrom": 2.078, "share_of_its_oxygens_on_Si": 0.3, "share_of_its_oxygens_on_Hf": 0.7}}, "Si_O_Si_bridges": 38, "oxygens_on_one_Si": 21, "O_O_bonds": 0}, "structure_from_the_learned_potentials": {"cell_angstrom": [10.5, 10.5, 29.0], "elements": "Si O Si Si Si O O Si O O Si O O O O O Si O Si O O O O Si O Si Si O O O O Si O O O Si Si Si O O O Si Si Si Si O Si O O O O O O Si O O Si O O O O O O O O O Si O O Si O O Hf Hf O O O O Hf O Hf O O O O O O O Hf O O O O Hf Hf O O O Hf Hf O O Hf Hf O O O Hf O O O O O O O Hf Hf O Hf O O O O O O O O Hf O Hf O Hf Hf O O Hf O Hf O Hf O Hf Hf O O O O O Zr O Pr Pr Pr O O O O Pr O O Pr Pr O O Zr", "tags": "000101000001100001110101011000110100001110110110101011000011010011101011212221211122111211212222122122212211221122212211112211121211211221221111111111111111111111111", "positions_angstrom": [[4.517, 4.554, 5.991], [3.075, 4.313, 6.684], [4.161, 9.939, 6.008], [8.078, 9.172, 9.96], [8.043, 7.101, 6.074], [4.196, 0.638, 10.069], [4.951, 3.144, 5.335], [3.866, 0.668, 8.489], [1.1, 3.578, 8.351], [8.564, 9.489, 8.44], [5.426, 1.963, 6.352], [10.289, 8.005, 12.821], [9.598, 4.207, 13.101], [9.339, 2.092, 8.079], [1.422, 2.11, 6.244], [8.844, 5.83, 5.477], [1.598, 0.598, 6.825], [8.794, 1.509, 13.983], [3.834, 1.343, 11.504], [6.673, 8.381, 9.792], [9.036, 8.365, 6.136], [7.048, 3.942, 12.384], [6.899, 2.22, 6.917], [1.993, 2.958, 16.393], [2.257, 0.732, 8.303], [5.776, 7.263, 10.546], [0.087, 8.73, 11.39], [7.51, 6.721, 7.572], [4.508, 1.939, 7.706], [8.569, 0.456, 6.183], [2.826, 8.745, 12.708], [2.847, 7.709, 11.468], [5.689, 4.797, 7.098], [1.925, 4.328, 13.463], [2.621, 10.382, 5.789], [6.006, 6.187, 7.87], [9.541, 4.578, 6.193], [8.461, 1.982, 6.698], [4.257, 7.854, 10.672], [5.773, 6.011, 9.455], [1.434, 8.036, 10.721], [9.264, 9.726, 6.972], [3.119, 5.398, 13.37], [0.162, 5.031, 18.51], [1.624, 3.633, 6.798], [4.867, 2.603, 11.628], [9.763, 8.125, 14.392], [5.227, 0.574, 5.537], [6.575, 6.711, 11.828], [0.638, 4.596, 5.934], [9.743, 3.618, 10.288], [5.017, 7.252, 7.15], [1.619, 2.156, 17.779], [3.926, 9.515, 13.601], [9.304, 4.631, 7.826], [4.519, 5.859, 5.0], [5.155, 7.275, 5.523], [0.322, 10.137, 7.017], [2.83, 6.186, 11.981], [4.609, 4.704, 13.266], [6.736, 7.377, 5.139], [5.709, 0.333, 15.948], [4.384, 8.617, 5.102], [4.37, 9.854, 7.648], [2.017, 7.285, 18.612], [2.322, 1.785, 11.648], [5.536, 3.466, 12.794], [8.979, 3.137, 5.676], [3.328, 9.559, 15.1], [10.008, 3.449, 8.712], [4.318, 0.386, 12.768], [3.265, 6.417, 14.624], [3.69, 2.869, 22.48], [2.055, 9.201, 19.586], [8.933, 1.458, 21.994], [3.692, 1.497, 23.954], [1.942, 3.987, 22.177], [9.05, 9.065, 18.58], [0.191, 2.872, 22.475], [5.354, 1.787, 18.379], [8.006, 3.368, 14.232], [3.372, 0.305, 19.953], [5.438, 1.458, 21.994], [3.688, 6.757, 23.925], [3.741, 3.017, 20.278], [0.198, 8.204, 20.375], [10.468, 6.677, 14.882], [1.945, 9.244, 22.166], [8.852, 3.322, 19.809], [8.886, 1.504, 18.809], [7.19, 4.318, 23.998], [1.668, 4.701, 19.024], [3.687, 4.315, 24.0], [0.193, 8.127, 22.446], [5.438, 5.465, 23.564], [8.939, 3.984, 22.183], [9.707, 3.788, 17.967], [3.696, 9.553, 23.984], [8.943, 0.202, 23.572], [5.763, 7.384, 18.749], [5.438, 3.985, 22.188], [0.192, 4.317, 23.992], [7.193, 8.124, 22.45], [5.492, 0.579, 20.015], [0.189, 6.757, 23.918], [5.436, 6.712, 21.972], [4.632, 5.692, 19.344], [9.142, 7.233, 19.489], [5.447, 9.242, 22.169], [1.942, 6.717, 21.968], [7.418, 4.655, 19.059], [5.957, 2.522, 14.09], [7.187, 1.499, 23.955], [0.194, 9.555, 23.984], [0.192, 1.498, 23.945], [9.129, 10.416, 19.972], [3.694, 8.124, 22.447], [7.187, 6.757, 23.926], [7.712, 4.753, 16.996], [7.018, 6.685, 17.336], [7.238, 7.565, 20.098], [9.864, 5.284, 19.948], [8.934, 6.713, 21.968], [7.197, 9.554, 23.989], [7.227, 10.366, 20.48], [3.602, 8.011, 20.372], [7.59, 2.584, 16.281], [1.942, 5.465, 23.556], [10.098, 6.381, 17.764], [7.188, 2.871, 22.481], [0.244, 2.79, 20.426], [0.409, 4.724, 14.74], [8.94, 5.465, 23.558], [2.42, 9.648, 17.651], [5.412, 9.419, 18.725], [5.445, 0.203, 23.573], [1.946, 1.461, 21.992], [2.748, 6.111, 19.968], [8.942, 9.242, 22.166], [1.946, 0.203, 23.57], [5.377, 8.788, 13.639], [1.975, 1.921, 19.761], [5.512, 3.747, 19.28], [6.922, 4.979, 15.077], [0.834, 2.465, 15.304], [8.143, 8.288, 14.312], [0.109, 10.31, 11.52], [9.278, 8.131, 10.518], [5.513, 2.309, 16.221], [5.691, 4.107, 17.306], [8.547, 5.512, 11.429], [1.788, 7.726, 16.242], [7.198, 10.287, 13.284], [3.517, 2.598, 16.016], [0.735, 0.25, 19.795], [9.222, 4.252, 15.629], [7.819, 10.285, 11.098], [5.775, 6.886, 14.944], [6.935, 2.677, 20.398], [10.484, 9.209, 15.352], [0.191, 2.003, 12.085], [9.679, 1.325, 16.524], [4.607, 7.805, 16.899], [1.618, 4.577, 16.393], [4.344, 9.779, 16.972]]}, "structure_after_r2SCAN": {"cell_angstrom": [10.5, 10.5, 29.0], "elements": "Si O Si Si Si O O Si O O Si O O O O O Si O Si O O O O Si O Si Si O O O O Si O O O Si Si Si O O O Si Si Si Si O Si O O O O O O Si O O Si O O O O O O O O O Si O O Si O O Hf Hf O O O O Hf O Hf O O O O O O O Hf O O O O Hf Hf O O O Hf Hf O O Hf Hf O O O Hf O O O O O O O Hf Hf O Hf O O O O O O O O Hf O Hf O Hf Hf O O Hf O Hf O Hf O Hf Hf O O O O O Zr O Pr Pr Pr O O O O Pr O O Pr Pr O O Zr", "tags": "000101000001100001110101011000110100001110110110101011000011010011101011212221211122111211212222122122212211221122212211112211121211211221221111111111111111111111111", "positions_angstrom": [[4.517, 4.554, 5.991], [3.075, 4.313, 6.684], [4.161, 9.939, 6.008], [8.118, 9.191, 9.962], [8.043, 7.101, 6.074], [4.227, 0.569, 10.043], [4.951, 3.144, 5.335], [3.866, 0.668, 8.489], [1.1, 3.578, 8.351], [8.564, 9.489, 8.44], [5.426, 1.963, 6.352], [10.478, 8.468, 12.761], [9.776, 4.489, 12.865], [9.339, 2.092, 8.079], [1.422, 2.11, 6.244], [8.844, 5.83, 5.477], [1.598, 0.598, 6.825], [9.046, 1.576, 13.637], [3.986, 1.403, 11.419], [6.746, 8.362, 9.772], [9.036, 8.365, 6.136], [7.246, 3.979, 12.061], [6.899, 2.22, 6.917], [2.185, 2.886, 16.02], [2.257, 0.732, 8.303], [5.841, 7.272, 10.541], [0.195, 8.896, 11.214], [7.51, 6.721, 7.572], [4.508, 1.939, 7.706], [8.569, 0.456, 6.183], [2.938, 8.857, 12.585], [2.918, 7.779, 11.374], [5.689, 4.797, 7.098], [2.176, 4.449, 13.517], [2.621, 10.382, 5.789], [6.006, 6.187, 7.87], [9.541, 4.578, 6.193], [8.461, 1.982, 6.698], [4.331, 7.874, 10.586], [5.835, 6.002, 9.462], [1.515, 8.098, 10.613], [9.264, 9.726, 6.972], [3.381, 5.47, 13.238], [0.559, 4.684, 17.897], [1.624, 3.633, 6.798], [5.075, 2.616, 11.339], [9.93, 8.393, 14.301], [5.227, 0.574, 5.537], [6.659, 6.735, 11.815], [0.638, 4.596, 5.934], [9.773, 3.606, 10.277], [5.017, 7.252, 7.15], [1.932, 1.944, 17.352], [4.105, 9.578, 13.447], [9.304, 4.631, 7.826], [4.519, 5.859, 5.0], [5.155, 7.275, 5.523], [0.322, 10.137, 7.017], [2.871, 6.264, 11.913], [4.802, 4.72, 12.952], [6.736, 7.377, 5.139], [5.898, 0.331, 15.532], [4.384, 8.617, 5.102], [4.37, 9.854, 7.648], [2.254, 7.056, 18.168], [2.52, 1.92, 11.641], [5.745, 3.508, 12.478], [8.979, 3.137, 5.676], [3.522, 9.679, 14.944], [10.008, 3.449, 8.712], [4.527, 0.476, 12.679], [3.662, 6.498, 14.455], [4.053, 2.582, 22.087], [2.363, 8.95, 19.254], [9.297, 1.172, 21.601], [4.056, 1.21, 23.561], [2.306, 3.7, 21.784], [9.358, 8.673, 18.298], [0.555, 2.586, 22.082], [5.583, 1.607, 17.925], [8.214, 3.429, 13.928], [3.753, 0.07, 19.518], [5.802, 1.172, 21.601], [4.051, 6.47, 23.532], [4.112, 2.733, 19.911], [0.568, 7.848, 20.004], [10.667, 6.914, 14.68], [2.309, 8.957, 21.773], [9.242, 3.04, 19.399], [9.197, 1.185, 18.426], [7.554, 4.031, 23.605], [2.042, 4.375, 18.643], [4.051, 4.028, 23.607], [0.557, 7.84, 22.053], [5.802, 5.178, 23.171], [9.302, 3.697, 21.79], [10.039, 3.39, 17.583], [4.06, 9.266, 23.591], [9.307, -0.084, 23.179], [5.972, 7.295, 18.538], [5.802, 3.698, 21.795], [0.556, 4.03, 23.6], [7.557, 7.837, 22.057], [5.92, 0.475, 19.645], [0.553, 6.47, 23.525], [5.8, 6.425, 21.579], [4.893, 5.476, 19.026], [9.42, 6.839, 19.179], [5.811, 8.955, 21.776], [2.306, 6.43, 21.575], [7.795, 4.475, 18.778], [6.197, 2.55, 13.755], [7.551, 1.212, 23.562], [0.558, 9.268, 23.591], [0.556, 1.211, 23.552], [9.456, 10.107, 19.58], [4.058, 7.838, 22.054], [7.551, 6.47, 23.533], [8.055, 4.729, 16.726], [7.185, 6.582, 17.098], [7.53, 7.319, 19.815], [10.339, 4.966, 19.469], [9.298, 6.427, 21.576], [7.561, 9.267, 23.596], [7.579, 10.138, 20.177], [3.977, 7.758, 19.926], [7.794, 2.559, 15.905], [2.306, 5.178, 23.164], [10.041, 5.936, 17.319], [7.551, 2.584, 22.088], [0.601, 2.487, 20.043], [0.509, 4.964, 14.462], [9.304, 5.178, 23.166], [2.697, 9.543, 17.377], [5.865, 9.328, 18.404], [5.809, -0.084, 23.18], [2.31, 1.174, 21.599], [2.977, 5.858, 19.536], [9.306, 8.955, 21.774], [2.309, -0.084, 23.177], [5.514, 8.801, 13.419], [2.326, 1.661, 19.342], [5.83, 3.61, 18.956], [7.235, 5.017, 14.811], [1.124, 2.379, 14.888], [8.305, 8.483, 14.271], [0.238, 10.468, 11.035], [9.35, 8.156, 10.499], [5.728, 2.334, 15.894], [5.996, 4.033, 17.034], [8.625, 5.61, 11.153], [2.2, 7.851, 15.88], [7.19, 10.469, 13.226], [3.749, 2.822, 15.672], [1.068, -0.02, 19.469], [9.51, 4.115, 15.335], [7.859, 10.314, 11.065], [6.138, 7.007, 14.799], [7.247, 2.391, 19.968], [10.646, 9.451, 15.288], [0.338, 2.032, 11.953], [9.947, 1.272, 16.104], [4.849, 7.877, 16.645], [1.527, 4.47, 16.292], [4.652, 9.873, 16.827]]}, "notes_on_the_results": {"known_limit": "Where our DFT code holds a lanthanide's 4f shell in the core, it uses pslibrary's PAW files with an added f projector. That projector was set by agreement with VASP, so a repeat in VASP isn't wholly independent. "}, "run_times": ["melt and quench of 2 cells with the learned potential PET-MAD, 64 runs (165 atoms): 2,134 to 5,197 s each on 4 vCPUs (AMD EPYC, Intel Xeon).", "r²SCAN relaxation in our DFT code, 128 runs (165 atoms): 143 to 984 s each on 16 vCPUs (AMD EPYC, Intel Xeon).", "HSE06 single point in our DFT code, 4 runs (165 atoms): 661 to 1,002 s each on 16 vCPUs (AMD EPYC, Intel Xeon)."]}